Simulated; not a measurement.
{"formula": "CsAuCl3", "space_group": "I4/mmm", "property": "Mössbauer parameters", "of": {"nucleus": "197Au"}, "method": {"name": "r²SCAN+rVV10", "program": "dft", "known_error": "Those of linear gold(I) were 11 to 38% too small, and those of square-planar gold(III) up to 1.9 mm/s off, most of all where the measured one is near zero."}, "notes": ["Spin–orbit coupling is left out, which can move the gradients at and beside Au. In our tests it moved some heavy elements' by next to nothing, and Bi's in Bi₂Se₃ by over half."], "caution": "The crystal's structure or ground state is in some doubt; see the notes after the results.", "values": {"sites": {"Au1": {"isomer_shift_mm_per_s": null, "quadrupole_splitting_mm_per_s": -3.47, "Vzz_1e21_V_per_m2": -32.7, "asymmetry": 0, "Vzz_axis": "along c (towards a neighbouring Cl)"}, "Au2": {"isomer_shift_mm_per_s": null, "quadrupole_splitting_mm_per_s": 0.3, "Vzz_1e21_V_per_m2": 2.8, "asymmetry": 0, "Vzz_axis": "along c"}}}, "structure": {"cell": {"a": 7.342, "c": 10.799}, "sites": [["Cs", "4d", 0, 0.5, 0.25], ["Au", "2a", 0, 0, 0], ["Au", "2b", 0, 0, 0.5], ["Cl", "4e", 0, 0, 0.2143], ["Cl", "8h", 0.2744, 0.2744, 0]], "relaxed_in": "r²SCAN+rVV10", "starting_structure": "a measured one from the Crystallography Open Database"}, "ground_state": {"method": "r²SCAN+rVV10", "program": "dft", "energy_above_hull_meV_per_atom": 0, "magnetic_order": "none"}, "notes_on_the_results": {"notes": ["The parameters are for atoms at rest. Velocities are for the γ ray of 77.3 keV. The splitting has the sign of eQVzz, for the ground level's tabulated quadrupole moment Q of +547 mb (Stone, IAEA, INDC(NDS)-0833, 2021). A site's number counts its element's sites in the structure's order.", "At Au1 the isomer shift comes out as −0.75 mm/s.", "At Au2 the isomer shift comes out as −0.24 mm/s.", "By Löwdin's projections in the DFT code, Au1's d orbitals hold 9.58 electrons, and dxy + dx²−y² − (dxz + dyz)/2 − dz² is +0.23, with z along the axis of Vzz; Au2's d orbitals hold 9.34 electrons, and dxy + dx²−y² − (dxz + dyz)/2 − dz² is −0.49, with z along the axis of Vzz. These counts move charge from anions to cations, so they compare only between sites with like neighbours, and to about 0.03 electron. A positive imbalance makes Vzz more positive, but uneven p orbitals, which aren't counted, often outweigh it.", "The isomer shift is against a source in Pt, from the density at the nucleus by a straight line that is fitted to the measured shifts of 12 sites. It misses those by nearly a fifth of their range, so the shift isn't given as a value.", "The remaining notes are on the crystal's structure and ground state.", "In our tests on compounds of Rh, Ir, Pd, Pt or Au with oxygen or a halogen, so narrow a gap in r²SCAN+rVV10 was typically 45 to 65% narrower than HSE06's, which may itself be too wide."]}, "run_times": {"this_property": ["r²SCAN+rVV10 single point with electric field gradients (10 atoms, 5×5×5 k-mesh): 14 s on 4 vCPUs (Intel Xeon).", "r²SCAN+rVV10 single point (10 atoms, 5×5×5 k-mesh): 20 s on 4 vCPUs (AMD EPYC).", "Together these used 2.3 vCPU-minutes."]}}